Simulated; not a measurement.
{"formula": "Pd3Tl", "space_group": "I4/mmm", "property": "optical response and colour of a metal", "method": {"name": "r²SCAN", "program": "dft", "known_error": "In our tests on 21 metals, its reflectance near 633 nm missed the measured one by 4 percentage points in the median, but by 19 to 28 in copper, TiN and AuAl₂, and in an earlier test by 38 in VN."}, "notes": ["The spectrum is that of independent particles, without local fields or spin–orbit coupling. The free electrons' damping isn't calculated, but taken as 0.1 eV. The transitions between bands are smeared by 0.1 eV, and their lifetimes, which would smooth peaks and dips, are left out.", "A reflectance is a flat surface's at normal incidence, and the colour is that of its mirror reflection in daylight. They and ε are means over polarisations. The film is free-standing and has that mean ε, and the sunlight is AM1.5G. The sphere is far smaller than the wavelength, and a value for a range is a mean over photon energy.", "The lowest plasmon is taken as the first energy at which ε₁ rises through zero with an ε₂ under 2, or under 5 if that zero is sharp."], "structure": {"cell": {"a": 4.137, "c": 15.452}, "sites": [["Pd", "4c", 0, 0.5, 0], ["Pd", "4d", 0, 0.5, 0.25], ["Pd", "4e", 0, 0, 0.1257], ["Tl", "4e", 0, 0, 0.3746]], "relaxed_in": "r²SCAN", "starting_structure": "a calculated one from the Materials Project"}, "values": {"unscreened_plasma_energy_of_free_electrons_eV": 2.65, "least_unscreened_plasma_energy_over_polarisations_eV": 2.57, "polarisation_of_plasmon_and_onset": "none, as they are those of the mean ε", "lowest_plasmon_eV": null, "interband_onset_eV": null, "reflectance_percent": {"450 nm": 56, "550 nm": 63, "633 nm": 67, "650 nm": 68}, "permittivity_at_633_nm": {"ε1": -12, "ε2": 21}, "interband_ε2": {"0.5 eV": 57, "0.75 eV": 74, "1 eV": 79, "1.25 eV": 47, "1.5 eV": 41, "2 eV": 20, "3 eV": 10, "5 eV": 6.1}, "plasmonic_quality_−ε1/ε2_at_633_nm": 0.56, "colour_CIELAB": {"L*": 84, "a*": 1, "b*": 7, "C*": 7}, "sunlight_absorbed_by_an_opaque_piece_percent": 34, "daylight_through_a_10_nm_film_percent": 24, "width_of_hyperbolic_range_eV": 0.0, "absorption_of_a_small_sphere_in_water_um2_per_um3": {"400 to 700 nm": 19, "700 to 1350 nm": 3.2}, "mean_interband_ε2_from_800_to_2500_nm": 62}, "ground_state": {"method": "r²SCAN", "program": "dft", "energy_above_hull_meV_per_atom": 0, "magnetic_order": "none"}, "notes_on_the_results": {"notes": ["The free electrons' plasma energy is 2.65 eV (2.7 across c and 2.6 along c). The mean ε₁ first rises through zero at 0.27 eV, but with an ε₂ of 75 that is too damped to count as a plasmon. The mean ε has no plasmon up to 24 eV.", "Up to 8 eV, the mean ε₂ of the transitions between bands has a local peak of 81 at 0.9 eV. It is already over 1 at 0.3 eV, the lowest energy that is looked at, so no onset is given.", "At 633 nm, depending on the polarisation, it reflects 68% across c and 66% along c, a contrast of 2 points.", "The absorption of a small sphere of it in water has no strong, clear peak between 0.5 and 5 eV, but rises to 77 μm² per μm³ by 5 eV. The sphere's plasmon needs ε₁ near −3.5 and a small ε₂.", "From 7.03 eV to 7.44 eV, ε₁ is negative for one polarisation and positive for another, and that is the widest of several such stretches. But to count as hyperbolic it has to be larger in size than ε₂ in both, and no such range is 0.05 eV wide. Within that stretch it comes nearest at 7.27 eV, where ε is 0.20 + 3.3i across c and −0.22 + 3.4i along c."]}, "run_times": {"this_property": ["r²SCAN single point with independent-particle optics (8 atoms, 512 k-points, 70 empty bands): 19 min on 4 vCPUs (AMD EPYC)."]}}